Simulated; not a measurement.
{"formula": "MnB2", "space_group": "P6/mmm", "property": "the elastic constants, and the bulk, shear and Young's moduli, in a hybrid", "method": {"name": "small strains in a hybrid, starting from the crystal as relaxed in HSEsol", "program": "dft", "run_in": "HSEsol", "by_quantity": ["bulk modulus: HSEsol, Hill's mean"], "in_general": "The crystal is strained slightly along each independent direction, in the hybrid that relaxed it and its own magnetic order. Each cell's atoms are relaxed on a coarse k-mesh, and r²SCAN's change of stress on a fine one corrects for that, except in a magnetic or correlated insulator, or where a strain nearly closes r²SCAN's gap. The moduli are Hill's means at 0 K. The DFT code relaxes the crystal and each strained cell's atoms, and gives the stresses. Our own scripts combine them and fit the constants.", "caveats": ["Those differ slightly, which adds to the error of any difference between the runs, and can by itself fail a check."]}, "caution": "Some of these results are doubtful; see the notes after them.", "values": {"bulk_modulus_in_GPa": 186, "shear_modulus_in_GPa": 170, "Young's_modulus_in_GPa": 392}, "structure": {"cell": {"a": 3.012, "c": 3.066}, "sites": [["Mn", "1a", 0, 0, 0], ["B", "2d", "1/3", "2/3", 0.5]], "relaxed_in": "HSEsol", "starting_structure": "a measured one from the Crystallography Open Database"}, "notes_on_the_results": {"notes": ["The DFT code strained the relaxed crystal in HSEsol. Its largest moment is 3.40 μB. Its stresses are corrected for a coarse k-mesh by runs of r²SCAN. r²SCAN has next to no gap there, so that correction is rough. HSE06 is poor for d metals. In a magnetic alloy or element, HSEsol has several states of the d orbitals, and one of lower symmetry may lie below this one. In our tests in HSE06 one did in four of eight such metals, by 0.04 to 0.21 eV per atom.", "Elastic constants in GPa (atoms relaxed under strains of about 2%, x along a and y in the plane of a and b): C₁₁ = 544, C₁₂ = 105, C₁₃ = 38.2, C₃₃ = 306, C₄₄ = 130.", "A polycrystal, by Hill's mean: bulk modulus 186 GPa, shear modulus 170 GPa, Young's modulus 392 GPa, Poisson's ratio 0.15.", "With 405 k-points on the coarse mesh in place of 256, the bulk and shear moduli are 182 and 168 GPa, and single strains' stiffnesses move by up to 6%.", "Held at the hybrid's lattice and not its own, and with its atoms relaxed, r²SCAN gives a bulk modulus of 180 GPa and a shear modulus of 156 GPa."], "on_the_method": {"caveats": ["The DFT code strained the relaxed crystal in HSEsol. Its largest moment is 3.40 μB. Its stresses are corrected for a coarse k-mesh by runs of r²SCAN.", "With 405 k-points on the coarse mesh in place of 256, the bulk and shear moduli are 182 and 168 GPa, and single strains' stiffnesses move by up to 6%.", "r²SCAN has next to no gap there, so that correction is rough. HSE06 is poor for d metals. In a magnetic alloy or element, HSEsol has several states of the d orbitals, and one of lower symmetry may lie below this one. In our tests in HSE06 one did in four of eight such metals, by 0.04 to 0.21 eV per atom."]}}, "run_times": {"this_calculation": ["r²SCAN relaxation in a fixed cell for the elastic constants, 5 runs (6 atoms, 5,324 k-points, spin-polarised): from 6 s (1 step) to 2.4 min (3 steps) on 16 vCPUs, summing to 4.7 min.", "HSEsol relaxation in a fixed cell for the elastic constants, 5 runs (6 atoms, 256 k-points, spin-polarised): from 23 s (1 step) to 4.2 min (3 steps) on 16 vCPUs, summing to 7.3 min.", "r²SCAN single point for the elastic constants, 9 runs (6 atoms, spin-polarised): from 3 s (256 k-points) to 9 s (405 k-points) on 4 vCPUs (AMD EPYC), summing to 61 s.", "r²SCAN single point for the elastic constants, 5 runs (6 atoms, 5,324 k-points, spin-polarised): 6 to 46 s each on 16 vCPUs, summing to 1.8 min.", "HSEsol single point for the elastic constants, 4 runs (6 atoms, 405 k-points, spin-polarised): 26 to 72 s each on 16 vCPUs (AMD EPYC), summing to 3.5 min.", "Together these used 4.7 vCPU-hours."]}}